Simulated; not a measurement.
{"formula": "U2RuC2", "space_group": "I4/mmm", "property": "magnetic ground state among collinear orders", "method": {"name": "r²SCAN", "program": "dft", "known_error": "On compounds of Ce, Yb and the actinides in our tests, it told rightly whether a magnet has a net moment or is an antiferromagnet in 29 of 41, and gave moments to 30 of 43 that have no magnetic order."}, "notes": ["The moments are spins alone, and a site's is that within a sphere whose radius is about 0.4 of its atom's shortest bond.", "The values with spin–orbit coupling rest on a further run, with no atom moved and the spins started along c. All the others leave it out.", "A partly filled 5f shell has several states in r²SCAN, and a calculation can end in one that is up to 0.1 eV per atom above the lowest, with another gap and another ranking of the magnetic orders. In our tests, r²SCAN's volumes for metals with moments on uranium ran from 4% too small to 7% too large. In our tests against measurement, r²SCAN bound uranium's carbides too weakly, by 0.05 to 0.3 eV per atom, and most where they have least carbon.", "The moments on uranium are the spins alone, without the orbital moment, which opposes the spin and is usually as large or larger. The real moments on uranium, and their order, may be quite different, and in many such metals they vanish.", "DFT can miss strong correlation in the 5f bands of uranium, so the real states at the Fermi level may be quite different.", "r²SCAN can give a metal moments that are too large, or that the real one lacks, and can choose the wrong order."], "caution": "Some of these results are doubtful; see the notes after them.", "structure": {"cell": {"a": 3.429, "c": 12.67}, "sites": [["U", "4e", 0, 0, 0.3551], ["Ru", "2a", 0, 0, 0], ["C", "4e", 0, 0, 0.1713]], "relaxed_in": "r²SCAN", "starting_structure": "a calculated one from the Materials Project"}, "values": {"magnetic_order": "antiferromagnetic", "kind_of_order_is_decided_in_this_method": true, "net_moment_μB_per_formula_unit": 0.0, "site_moments_μB": {"U": [0.88, -0.88], "C": [0.1, -0.1]}, "with_spin_orbit": {"sizes_of_spin_moments_μB": {"U": 0.76}}, "without_it_on_the_same_k_points": {"sizes_of_spin_moments_μB": {"U": 0.89}}, "list_of_orders": [{"order": "the ground state's order (spins opposed in none of the U–U pairs at 3.43 Å, none at 3.60 Å and all at 3.67 Å)", "energy_meV_per_magnetic_atom": -6.8}, {"order": "Ru opposed to U (spins opposed in all of the Ru–U pairs at 3.04 Å, none of the U–U pairs at 3.43 Å, none at 3.60 Å and none at 3.67 Å) (0.4 μB on Ru)", "energy_meV_per_magnetic_atom": 0}, {"order": "spins opposed in none of the U–U pairs at 3.43 Å, all at 3.60 Å and all at 3.67 Å", "energy_meV_per_magnetic_atom": 30}]}, "ground_state": {"method": "r²SCAN", "program": "dft", "energy_above_hull_meV_per_atom": 0}, "notes_on_the_results": {"notes": ["By their coarse meshes of k-points, the list's energies can be several meV off.", "Spins are parallel out to 3.60 Å, and opposed in all of the U–U pairs at 3.67 Å and in none at 4.85 Å. The spins form (001) layers 2.7 to 3.7 Å apart, two up and two down.", "This is the lowest state found from 12 collinear starts. The list's distances and energies, per U, are from rougher runs with fewer k-points, on the structure relaxed from parallel spins. With the two compared states relaxed and with the full k-points, this state lies 5.0 meV per U below the state that parallel spins led to. Some spins of a parallel start turned over by themselves, so there is no relaxed parallel state to compare with. The list leaves out further states, from +30 up."]}}